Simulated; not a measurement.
{"formula": "AgAlGeSe4", "space_group": "I-4", "property": "Pockels effect", "method": {"name": "r²SCAN perturbation theory for χ⁽²⁾, the Raman tensors and the Born charges, and r²SCAN+rVV10 finite displacements for the vibrations at Γ, in a clamped cell at 0 K and at low optical frequency", "program": "The DFT code, with our own scripts for combining those by Veithen, Gonze and Ghosez's formula", "known_error": "In our tests on ten bulk crystals with gaps over 1.5 eV in r²SCAN, a main entry was typically 16% from the measured one and 0.6 to 1.3 times it, but three or four times off against films of AlN and GaN, and other entries were rougher."}, "notes": ["r is in Voigt's notation, with x, y and z along a, b and c. Symmetry gives the entries that aren't listed, and all change sign in the inverted crystal.", "Each largest value is over all polarisations of the light and directions of the field. The field's sense, which isn't given, is the one that makes r positive, and its parts' signs follow that.", "A field E changes the refractive index n by −n³rE/2.", "The remaining notes are on the crystal's structure and ground state.", "r²SCAN+rVV10 puts Cu's and Ag's filled d levels too high, so such a compound's gap is typically 0.6 to 1.1 eV too narrow, and can close."], "values": {"largest_r_pm_per_V": 5.78, "largest_n3r_pm_per_V": 98.4, "largest_n3r_over_the_permittivity_along_the_field_pm_per_V": 11.1, "of_the_largest_r": {"light_polarised": "at θ = 49° from z and φ = 44° from x", "field": "at θ = 68° from z and φ = 49° from x", "electrons_part_pm_per_V": 4.05, "ions_part_pm_per_V": 1.73, "clamped_permittivity_along_the_field": 8.91, "vibrations_that_give_most": [{"frequency_cm-1": 47, "part_pm_per_V": 1.24, "kinetic_energy": "49% on Se and 43% on Ag"}, {"frequency_cm-1": 154, "part_pm_per_V": 0.46, "kinetic_energy": "64% on Se and 28% on Ag"}]}, "r_pm_per_V": {"r41": 5.41, "r63": 3.79, "r51": -0.25, "r13": 0.2}, "electrons_parts_pm_per_V": {"r41": 3.56, "r63": 3.65, "r51": -0.14, "r13": -0.15}, "ions_parts_pm_per_V": {"r41": 1.84, "r63": 0.14, "r51": -0.11, "r13": 0.34}, "refractive_indices_for_light_polarised": {"across c": 2.558, "along c": 2.591}}, "structure": {"cell": {"a": 5.898, "c": 10.236}, "sites": [["Ag", "2a", 0, 0, 0], ["Al", "2b", 0, 0, 0.5], ["Ge", "2c", 0, 0.5, 0.25], ["Se", "8g", 0.2313, 0.2355, 0.3632]], "relaxed_in": "r²SCAN+rVV10", "starting_structure": "a calculated one from the Alexandria database"}, "ground_state": {"method": "r²SCAN+rVV10", "program": "dft", "energy_above_hull_meV_per_atom": 3, "magnetic_order": "none"}, "notes_on_the_results": {"notes": ["The electrons' response keeps r²SCAN's own gap, which is about 2.0 eV on its k-mesh, though a mesh can miss the band edges. The cell is clamped, as above its acoustic resonances, so the part that a piezoelectric strain adds is left out.", "The product n³r is largest for about the same light and field as r.", "The ratio of n³r to the clamped permittivity along the field is largest for about the same light and field as r."]}, "run_times": {"this_property": ["r²SCAN DFPT Raman tensors and χ⁽²⁾ with their ground state (7 atoms, 4×4×4 k-mesh, 6×6×6 k-mesh for the density and further k-points of its own for the field's response): 2.2 min on 16 vCPUs (AMD EPYC).", "r²SCAN+rVV10 finite-difference Γ-point phonons with their ground state (7 atoms, 5×5×5 k-mesh): 1.7 min on 16 vCPUs (Intel Xeon).", "r²SCAN DFPT permittivity and Born charges with their ground state (7 atoms, 5×5×5 k-mesh, further k-points of its own for the field's response): 27 s on 16 vCPUs (Intel Xeon).", "Together these used 70 vCPU-minutes."]}}